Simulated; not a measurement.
{"formula": "Ta2PtAl3", "space_group": "R-3m", "property": "Bader charges", "method": {"name": "r²SCAN, with Bader's analysis of the density", "program": "our DFT code", "known_error": "In our tests on over 100 crystals, our DFT code's and VASP's mean charges of an element differed by 0.01 e in the median, and by about 0.3 e at most, in perchlorates, where our DFT code's match a calculation with all the electrons."}, "notes": ["A Bader charge is not an oxidation state: in a salt it's usually smaller, and in an alloy it also counts how the atoms share the space.", "Our own script averages the atoms' charges, and gives any maximum of the density on a bond between two like atoms of a non-metal or metalloid to those atoms.", "Electrons between the atoms, as in an electride, count as an atom's unless the density has a maximum there.", "The values leave out spin–orbit coupling."], "caution": "The crystal's structure or ground state is in some doubt; see the notes after the results.", "structure": {"cell": {"a": 5.148, "c": 12.112}, "sites": [["Ta", "6c", 0, 0, 0.3795], ["Pt", "3a", 0, 0, 0], ["Al", "9d", 0.5, 0, 0.5]], "relaxed_in": "r²SCAN", "starting_structure": "a calculated one, made by putting other elements into a structure from the Materials Project or the Crystallography Open Database and relaxing it with the learned potential PET-OMat"}, "values": {"mean_charges_e": {"Ta": 0.46, "Pt": -4.59, "Al": 1.23}, "mean_basin_volumes_Å3": {"Ta": 17.8, "Pt": 31.5, "Al": 8.5}}, "ground_state": {"method": "r²SCAN", "program": "our DFT code", "energy_above_hull_meV_per_atom": 25, "magnetic_order": "none"}, "notes_on_the_results": {"notes": ["The remaining notes are on the crystal's structure and ground state.", "The crystal lies 25 meV per atom above another structure of this formula, one from OQMD in space group P6_3/mmc."]}, "run_times": {"this_property": ["Our DFT code, r²SCAN single point with Bader charges (6 atoms, 1,024 k-points): 30 s on 4 vCPUs (AMD EPYC)."]}}